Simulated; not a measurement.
{"what": "Modifying a surface, as before an etch: added I, on bare Ag(111)", "coverage": "9 I atoms in the cell, which is 10.4 per nm², or 3/4 for each (1×1) cell of the unreconstructed face", "series": "The coverage changes, through 1, 3, 4, 6, 9 and 12 in the cell.", "method": "Plane-wave PAW DFT in our DFT code, with a smooth cutoff centred on 570 eV, a shifted 4×4 mesh, a dipole correction, and Gaussian smearing of 0.2 eV, extrapolated to zero. Slabs and gases were relaxed in r²SCAN+rVV10. RPBE and rev-vdW-DF2 are single points on the r²SCAN+rVV10 structures and lattice, and of those only rev-vdW-DF2 has dispersion. The cell keeps the untreated lattice, so a modified layer can be strained. Energies have no zero-point, thermal or spin–orbit terms, and none is a barrier. Each slab's energy had a search for lower electronic states, spin-polarised ones included. Each gas is the lowest of a few shapes, in each functional's own lowest spin, which needn't be the measured ground state.", "starting_surface": "Ag₆₀, over 86.3 Å². The slab was cut from the bulk crystal, with 5 atomic layers. The lowest 2 are held at the bulk's places.", "search": "Basin hopping with short anneals, on the learned potentials PET-MAD-XS and PET-MAD-S (1.6), which have no spin, tried 9,663 structures, with the added atoms on the surface, in its bonds and beneath it. From the lowest, 400 more were tried on another learned potential. The lowest structures on like materials, at a lower coverage (repeated at other sites) and with other added elements were also tried here, first on a learned potential. The surface's own atoms could move, but none was added or lost. A structure didn't count if a molecule had come off, if two like added atoms had bonded, if one lay among the held atoms, or if it stood over 6 Å above the starting top. DFT calculated 20 of them and relaxed 10, with PET-MAD-S choosing the optimiser's steps. DFT ranked them without spin, apart from the few that had a search for lower states. The lowest in this cell needn't be the real surface's form, nor one that it can reach.", "known_errors": "This kind's check against measurements passed for structures, and missed for energies and levels. In r²SCAN+rVV10, 25 bond lengths of adatoms on metals, Si and Ge were off by a mean 1.3% (0.03 Å), and the commonest site was right in all 30 layers, though for I on Ni(100) the lowest structure was a rebuilt one, and not the measured overlayer. It overbound H, O, Cl and I on metals by a mean 12% of the bond to the free atom (0.41 eV in 14 cases, against a mark of 8%), and by 28% in the four with a halogen. On those 14, rev-vdW-DF2 erred by 12% and RPBE by 5%. They take the lowest calculated coverage, which can be below the measured one. In r²SCAN+rVV10, eight changes of a work function, ionisation energy or electron affinity were off by a mean 38% (0.51 eV, against a mark of 25%), and 11 of 12 measured signs were right. The largest error was 87% (2.6 eV), for O on diamond, where the search found a rebuilt layer that the real surface needn't have. Against nine measured enthalpies of reactions among main-group gases, the bare electronic energies were off by a mean 2% (0.16 eV) in r²SCAN+rVV10, 8% in RPBE, 5% in rev-vdW-DF2 and 2% in HSE06. Against four of tungsten's fluorides, which also lack spin–orbit coupling, r²SCAN+rVV10 overbound by a mean 7% (0.9 eV). Removal energies haven't been checked against measurements, and aren't etch rates. They can jump by several eV between coverages, with how well the hole heals. Of about 1,600 whose remaining atoms another calculation also reached, a fifth were over 10% lower with the rest in its lowest known form. RPBE's removal energies can be far below the others'. In one test each on Si, TiN and HfO₂, relaxing the slabs in RPBE at its own volume raised them by 1, 5 and 19% (up to 0.65 eV), which closed under a fifth of that difference. A second search, twice as hard and from another seed, ended over 0.05 eV a cell above or below the first in 3 of 78 plain overlayers, and in 33 of 76 rebuilt layers. Those 33 differed by a median 3% of the mean reaction energy (0.04 eV), and four by over 10%. On the same structures and one k-point, VASP differed from our DFT code by a mean 0.7% in both 173 reaction energies (0.01 eV) and 100 removal energies (0.03 eV). Lower structures can still have been missed. A rebuilt layer's shift of levels depends on the structure that its search ended in, which all the methods share. In 76 such layers a second search moved it by a mean 22% (0.24 eV) in r²SCAN+rVV10, and by up to 2 eV, with a change of sign. It moved 78 plain overlayers' shifts by a mean 4%, and seven of those by 0.05 to 0.5 eV. ", "lowest_structure_in_r²SCAN+rVV10": "Back bonds broken in the cell: 33. Added atoms that lie beneath a neighbour: 4. Atoms other than H, N, O, S and halogens that lie over 1.2 Å from the starting places that they best match: 5 Ag (up to 6.2 Å; 5 lifted by over 1.5 Å, and at most 4.9). New bonds among the surface's own atoms: 6 Ag–Ag.", "reaction_energies_eV (negative is downhill)": [{"reaction": "1/2 I₂(g) → I(surface)", "mean_from_the_starting_surface": {"r²SCAN+rVV10": -1.21, "RPBE": -0.6, "rev-vdW-DF2": -1.0}, "methods_on_its_sign": "they agree", "mean_from_6_to_9_in_the_cell": {"r²SCAN+rVV10": -0.82, "RPBE": -0.5, "rev-vdW-DF2": -0.69}}, {"reaction": "I(g) → I(surface)", "mean_from_the_starting_surface": {"r²SCAN+rVV10": -2.26, "RPBE": -1.59, "rev-vdW-DF2": -2.12}, "methods_on_its_sign": "they agree"}, {"reaction": "HI(g) → I(surface) + 1/2 H₂(g)", "mean_from_the_starting_surface": {"r²SCAN+rVV10": -1.16, "RPBE": -0.56, "rev-vdW-DF2": -0.99}, "methods_on_its_sign": "they agree"}], "taking_off_an_atom": {"about": "The energy to take one atom of the surface into the gas, alone or with ligands from within 5 Å. PET-MAD-S ranked up to 12 unlike atoms that have enough within that reach, mostly with only their own and the nearest others, and DFT relaxed what the easiest of those left behind. That had no further search, so each value is an upper bound on its reaction's energy in this cell. A lone atom was taken from a modified site. Bonds and moves are net changes, since a like atom can drop into the hole. Only these products were tried.", "from_this_surface": [{"leaves_as": "Ag(g)", "its_unpaired_electrons_in_r²SCAN+rVV10": 1, "energy_eV": {"r²SCAN+rVV10": 3.26, "RPBE": 1.87, "rev-vdW-DF2": 2.78}, "methods_on_the_sign": "they agree", "bonds_cut": {"Ag–Ag": 4, "Ag–I": 4}, "atoms_tried": 5, "largest_move_of_the_rest_Å": 0.29}, {"leaves_as": "AgI(g)", "its_unpaired_electrons_in_r²SCAN+rVV10": 0, "energy_eV": {"r²SCAN+rVV10": 2.55, "RPBE": 0.93, "rev-vdW-DF2": 2.11}, "methods_on_the_sign": "they agree", "bonds_cut": {"Ag–Ag": 4, "Ag–I": 4}, "its_ligands": "It had 1 of its 1 ligand already.", "atoms_tried": 5, "largest_move_of_the_rest_Å": 1.7}], "from_the_starting_surface": [{"leaves_as": "Ag(g)", "its_unpaired_electrons_in_r²SCAN+rVV10": 1, "energy_eV": {"r²SCAN+rVV10": 3.88, "RPBE": 2.57, "rev-vdW-DF2": 3.41}, "methods_on_the_sign": "they agree", "bonds_cut": {"Ag–Ag": 9}, "atoms_tried": 1, "largest_move_of_the_rest_Å": 0.06}]}, "the_modified_layer": {"about": "All in r²SCAN+rVV10, as means over each group. For the surface's own atoms, two numbers are the values before and after the modification. Bonds are judged by distance. A back bond joins two of the starting surface's atoms, other than H and terminal groups, and counts as broken once it's 25% longer or another atom has gone into it. ICOHP (more negative for a stronger covalent bond, and not a bond energy) and the bond order ICOBI come from our DFT code's own, still provisional projection, and compare only between bonds of the same elements. Bader's charges are left out where their basins are in doubt. Löwdin's depend on the projection, and show only trends.", "added_atoms": [{"atoms": "2 I, bonded to 4 Ag", "height_over_those_Å": 1.63, "Bader_charge_e": -0.3, "Löwdin_charge_e": -0.37, "I–Ag": {"length_Å": 2.997, "range_Å": [2.9, 3.19], "ICOHP_eV": -0.67, "ICOBI": 0.12}}, {"atoms": "2 I, bonded to 3 Ag", "height_over_those_Å": 1.69, "Bader_charge_e": -0.32, "Löwdin_charge_e": -0.37, "I–Ag": {"length_Å": 2.833, "range_Å": [2.72, 2.95], "ICOHP_eV": -1.21, "ICOBI": 0.26}}, {"atoms": "2 I, bonded to 5 Ag, with at least one of those over 0.6 Å above it", "height_over_those_Å": 0.67, "Bader_charge_e": -0.28, "Löwdin_charge_e": -0.32, "I–Ag": {"length_Å": 2.993, "range_Å": [2.83, 3.2], "ICOHP_eV": -0.73, "ICOBI": 0.14}}, {"atoms": "1 I, bonded to 2 Ag", "height_over_those_Å": 0.72, "Bader_charge_e": -0.35, "Löwdin_charge_e": -0.41, "I–Ag": {"length_Å": 2.715, "range_Å": [2.67, 2.76], "ICOHP_eV": -1.64, "ICOBI": 0.37}}, {"atoms": "1 I, bonded to 4 Ag, with at least one of those over 0.6 Å above it", "height_over_those_Å": 0.77, "Bader_charge_e": -0.3, "Löwdin_charge_e": -0.35, "I–Ag": {"length_Å": 2.971, "range_Å": [2.78, 3.17], "ICOHP_eV": -0.81, "ICOBI": 0.16}}, {"atoms": "1 I, bonded to 2 Ag, with at least one of those over 0.6 Å above it", "height_over_those_Å": 0.09, "Bader_charge_e": -0.31, "Löwdin_charge_e": -0.37, "I–Ag": {"length_Å": 2.798, "range_Å": [2.74, 2.86], "ICOHP_eV": -1.2, "ICOBI": 0.23}}], "lowest_and_highest_added_atom_over_the_starting_top_Å": [0.05, 5.35], "mean_distance_to_the_nearest_like_added_atom_Å": {"I": 3.97}, "the_surface's_atoms": [{"atoms": "9 Ag, bonded to 1 I of the added atoms", "rise_Å": -0.01, "Bader_charge_e": [0.0, 0.08], "change_of_Löwdin_charge_e": 0.11, "back_bonds_an_atom": {"before": 10.7, "kept": 8.9, "broken": 1.8, "new": {"Ag": 0.1}}, "kept_back_bonds": {"to": "Ag", "length_Å": [2.88, 2.883], "ICOHP_eV": [-0.61, -0.62], "ICOBI": [0.089, 0.094]}}, {"atoms": "3 Ag, bonded to 2 I of the added atoms", "rise_Å": -0.03, "Bader_charge_e": [-0.02, 0.13], "change_of_Löwdin_charge_e": 0.2, "back_bonds_an_atom": {"before": 9.0, "kept": 6.7, "broken": 2.3, "new": {"Ag": 0.3}}, "kept_back_bonds": {"to": "Ag", "length_Å": [2.881, 2.877], "ICOHP_eV": [-0.61, -0.64], "ICOBI": [0.096, 0.104]}}, {"atoms": "1 lifted Ag, bonded to 2 I of the added atoms", "rise_Å": 4.85, "Bader_charge_e": [-0.02, 0.31], "change_of_Löwdin_charge_e": 0.36, "back_bonds_an_atom": {"before": 9.0, "kept": 1.0, "broken": 8.0, "new": {"Ag": 1.0}}, "kept_back_bonds": {"to": "Ag", "length_Å": [2.882, 3.029], "ICOHP_eV": [-0.67, -0.36], "ICOBI": [0.108, 0.058]}}, {"atoms": "1 lifted Ag, bonded to 3 I of the added atoms", "rise_Å": 2.41, "Bader_charge_e": [-0.02, 0.28], "change_of_Löwdin_charge_e": 0.35, "back_bonds_an_atom": {"before": 9.0, "kept": 2.0, "broken": 7.0, "new": {"Ag": 3.0}}, "kept_back_bonds": {"to": "Ag", "length_Å": [2.882, 3.001], "ICOHP_eV": [-0.67, -0.48], "ICOBI": [0.108, 0.075]}}, {"atoms": "3 lifted Ag, bonded to 4 I of the added atoms", "rise_Å": 3.47, "Bader_charge_e": [-0.02, 0.31], "change_of_Löwdin_charge_e": 0.39, "back_bonds_an_atom": {"before": 9.0, "kept": 1.0, "broken": 8.0, "new": {"Ag": 2.0}}, "kept_back_bonds": {"to": "Ag", "length_Å": [2.882, 3.001], "ICOHP_eV": [-0.67, -0.44], "ICOBI": [0.11, 0.074]}}], "broken_back_bonds_in_the_cell": 33}, "levels_eV": {"work_function_before_and_after": {"r²SCAN+rVV10": [4.5, 5.5], "RPBE": [4.26, 5.22], "rev-vdW-DF2": [4.74, 5.49]}, "its_change": {"r²SCAN+rVV10": 1.0, "RPBE": 0.96, "rev-vdW-DF2": 0.75}}, "other_structures": {"others_that_r²SCAN+rVV10_relaxed_to_within_0.01_to_0.2_eV_a_cell": 3}, "structure": {"about": "Relaxed in r²SCAN+rVV10, in Cartesian Å, and without its 36 deepest atoms.", "cell": [[9.985, 0.0, 0.0], [-4.993, 8.648, 0.0], [0.0, 0.0, 29.0]], "added": ["I 3.64 3.32 16.74", "I -0.68 5.84 16.74", "I -4.63 8.37 16.38", "I 4.13 0.20 13.85", "I 0.24 2.95 13.81", "I 6.16 4.41 13.69", "I 2.74 6.76 13.58", "I -4.23 8.46 11.64", "I 7.34 1.49 11.44"], "others": ["Ag 4.56 5.82 16.25", "Ag 1.77 5.06 15.66", "Ag -2.80 6.76 15.07", "Ag 3.29 3.08 13.85", "Ag -0.32 5.86 13.81", "Ag 4.16 4.43 11.43", "Ag -0.86 4.28 11.42", "Ag 1.75 2.83 11.39", "Ag -0.81 7.27 11.37", "Ag 4.27 1.56 11.37", "Ag -3.25 5.74 11.33", "Ag 1.60 5.74 11.31", "Ag 3.33 2.91 9.09", "Ag 3.31 8.60 9.07", "Ag -1.63 5.76 9.07", "Ag 3.32 0.02 9.05", "Ag 5.82 4.31 9.05", "Ag 3.33 5.76 9.05", "Ag 0.82 1.44 9.05", "Ag 0.83 4.30 9.05", "Ag -1.67 2.89 9.04", "Ag 0.82 7.21 9.04", "Ag 5.81 7.16 9.02", "Ag 5.78 1.42 8.99"]}, "second_search": {"method": "A random sample of series was searched again, twice as hard and from another seed, with the same DFT. The rest of this record is the first search's.", "lowest_structure_in_r²SCAN+rVV10": "Back bonds broken in the cell: 33. Added atoms that lie beneath a neighbour: 4. Atoms other than H, N, O, S and halogens that lie over 1.2 Å from the starting places that they best match: 5 Ag (up to 6.2 Å; 5 lifted by over 1.5 Å, and at most 4.9). New bonds among the surface's own atoms: 6 Ag–Ag.", "mean_energy_of 1/2 I₂(g) → I(surface), eV": {"r²SCAN+rVV10": -1.21, "RPBE": -0.6, "rev-vdW-DF2": -1.0}, "change_of_the_work_function_eV": {"r²SCAN+rVV10": 0.99, "RPBE": 0.95, "rev-vdW-DF2": 0.74}}, "run_times": ["r²SCAN+rVV10 relaxation of the starting surface in our DFT code, with other functionals' single points (60 atoms): 1,035 s on 16 vCPUs (AMD EPYC).", "r²SCAN+rVV10 relaxations of a gas in our DFT code, with other functionals' single points, 6 runs (1 to 2 atoms): 29 to 745 s each on 8 vCPUs (AMD EPYC).", "relaxations with the treatment undone, on the learned potential PET-MAD-S (1.6): 20 s on 32 vCPUs (AMD EPYC).", "r²SCAN+rVV10 relaxations of the surfaces that products leave behind, in our DFT code, with other functionals' single points, 2 runs (59 to 68 atoms): 558 to 2,189 s each on 32 vCPUs (AMD EPYC).", "basin hopping on the learned potentials PET-MAD-XS and PET-MAD-S (1.6), 4 runs (69 atoms): 1,516 to 2,451 s each on 16 vCPUs (AMD EPYC).", "random changes to structures, with no calculation, 4 runs: 5 to 6 s each on 4 vCPUs (AMD EPYC).", "relaxations with a learned potential, and not DFT, 9 runs (69 atoms): 2 to 34 s each on one shared H100.", "r²SCAN+rVV10 relaxations of a coverage's candidates in our DFT code, with other functionals' single points, 2 runs (69 atoms): 4,974 to 5,072 s each on 32 vCPUs (AMD EPYC, Intel Xeon)."]}